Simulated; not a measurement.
{"formula": "Ba3PdZn3", "space_group": "C2/m", "property": "Bader charges", "method": {"name": "r²SCAN, with Bader's analysis of the density", "program": "our DFT code", "known_error": "In our tests on over 100 crystals, our DFT code's and VASP's mean charges of an element differed by 0.01 e in the median, and by about 0.3 e at most, in perchlorates, where our DFT code's match a calculation with all the electrons."}, "notes": ["Sites are numbered by element in the order of the structure's list, and are given only where an element's atoms differ by 0.05 e or more.", "A Bader charge is not an oxidation state: in a salt it's usually smaller, and in an alloy it also counts how the atoms share the space.", "Our own script averages the atoms' charges, and gives any maximum of the density on a bond between two like atoms of a non-metal or metalloid to those atoms.", "Electrons between the atoms, as in an electride, count as an atom's unless the density has a maximum there."], "values": {"mean_charges_e": {"Ba": 1.06, "Pd": -1.11, "Zn": -0.69}, "charges_of_unlike_sites_e": {"Ba1": 1.12, "Ba2": 0.99, "Ba3": 1.05, "Zn1": -0.22, "Zn2": -1.01, "Zn3": -0.83}, "mean_basin_volumes_Å3": {"Ba": 32.3, "Pd": 27.9, "Zn": 30.2}}, "structure": {"cell": {"a": 12.022, "b": 4.519, "c": 16.664, "beta": 107.68}, "sites": [["Ba", "4i", 0.018, 0, 0.3937], ["Ba", "4i", 0.106, 0, 0.9202], ["Ba", "4i", 0.246, 0, 0.2416], ["Pd", "4i", 0.2779, 0, 0.6128], ["Zn", "4i", 0.308, 0, 0.4621], ["Zn", "4i", 0.4054, 0, 0.919], ["Zn", "4i", 0.4511, 0, 0.7591]], "relaxed_in": "r²SCAN", "starting_structure": "a calculated one from the Alexandria database"}, "ground_state": {"method": "r²SCAN", "program": "our DFT code", "energy_above_hull_meV_per_atom": 38, "magnetic_order": "none"}, "run_times": {"this_property": ["Our DFT code, r²SCAN single point with Bader charges (14 atoms, 225 k-points): 26 s on 16 vCPUs (AMD EPYC)."]}}